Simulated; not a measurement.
{"material": "amorphous As₄₁Se₅₉", "family": "selector and phase-change alloys", "design": {"base": "As", "second": "Se", "second_percent": 59, "third": null, "third_percent": 0, "fourth": null, "fourth_percent": 0}, "nominal_atomic_percent": {"As": 41.0, "Se": 59.0}, "method": "One cell of this glass, which learned potentials quenched from the melt and DFT then relaxed. One cell's values scatter about the glass's. The melts were cooled under a load, which was chosen to bring six trial glasses near their measured densities. So fast a quench leaves more disorder than a real glass has, and the composition may really crystallise or unmix. VASP then calculated the cells in r²SCAN+rVV10 at one k-point, without spin. A cell counts as relaxed if no force is over 0.15 eV/Å. A learned potential proposes how the ions follow a strain or a field, and directions in which it slides are pinned. That can leave one cell's modulus a fifth too high. The moduli are Voigt's averages, an upper bound. Neighbours are counted within 0.4 Å of the sum of their covalent radii but not across four-membered rings, and their means are over the atoms. The mean bond length averages each kind of bond's median. The formation energy is from the elements' crystals and molecules, whose runs had their own cutoff and k-meshes, with no correction. The electrons' responses are plain r²SCAN's. The spectrum is of independent electrons on a finer mesh, with the empty bands raised by HSE06's shift. Tauc's line is fitted where α is 100,000 to 400,000 per cm. The index is at 1550 nm, from that spectrum alone. The index leaves out the defects' absorption, below the Tauc gap or under 0.25 eV in r²SCAN. A nearly gapless cell's index can be a fifth from the others'.", "check_against_measurements": {"summary": "Against measurements on chalcogenide films and glasses, this method's mean error, and its root-mean-square error in a change, were: density 3% low and 4% (32 cases, and 1 with no value); Young's modulus 14% low and 20% (32 cases); index 7% high and 11% (18 cases); dielectric constant κ 4% high and 24% (8 cases, and 2 with no value); Tauc gap 22% low and 29% (27 cases). Over amorphous materials of all sorts, they were 1% high and 2% for 50 bond lengths, and 1% high and 13% for 53 coordination numbers. Between like materials the Tauc gap did no better than predicting no change. There were too few cases to judge dielectric constant κ. No formation energy or thermal conductivity was compared.", "properties": {"density": {"bar": "met", "least_change_taken_as_resolved": "10%"}, "Young's modulus": {"bar": "missed, with an error in a change of 20%, against a bar of 13% and 44% for predicting no change", "least_change_taken_as_resolved": "22%"}, "refractive index": {"bar": "missed, with an error in a change of 11%, against a bar of 3.5% and 22% for predicting no change", "least_change_taken_as_resolved": "13%"}, "mean bond length": {"bar": "missed, with an error in a change of 2.7% among films, against a bar of 2% and 22% for predicting no change", "least_change_taken_as_resolved": "4%"}, "mean coordination number": {"bar": "missed, with an error in a change of 13% (15% among films), against a bar of 10% and 69% for predicting no change", "least_change_taken_as_resolved": "17%"}}, "failed": {"Tauc gap, between like materials": "an error in a change of 29%, against a bar of 9% and 24% for predicting no change"}}, "atoms_in_the_cell": {"As": 42, "Se": 60}, "density_g_per_cm3": 4.561, "youngs_modulus_gpa": 16.586, "mean_coordination": 2.412, "mean_bond_length_angstrom": 2.433, "formation_energy_ev_per_atom": -0.039, "static_dielectric_constant": 11.564, "refractive_index": 2.95, "tauc_gap_ev": 1.49, "bulk_modulus_gpa": 13.561, "shear_modulus_gpa": 6.398, "electronic_dielectric_constant": 8.269, "hse06_gap_between_levels_at_gamma_ev": 1.637, "failures": [], "structure_from_the_learned_potential": {"cubic_cell_side_angstrom": 14.399, "positions_angstrom": {"As": [[13.872, 7.533, 11.497], [5.962, 5.371, 11.932], [3.418, 4.271, 6.469], [11.381, 4.391, 8.479], [10.071, 3.076, 0.161], [4.751, 13.266, 7.91], [6.734, 12.202, 8.988], [12.028, 4.176, 4.659], [6.256, 7.349, 6.04], [8.465, 14.352, 11.141], [0.394, 4.259, 7.709], [2.416, 7.789, 6.12], [11.196, 7.553, 9.763], [12.183, 5.585, 1.333], [12.884, 0.437, 13.35], [6.282, 13.994, 6.048], [5.056, 11.384, 11.556], [3.926, 9.291, 8.912], [0.694, 2.327, 11.889], [8.607, 12.588, 2.505], [8.393, 8.245, 3.507], [3.227, 1.391, 1.561], [9.753, 2.441, 8.391], [3.13, 4.738, 14.131], [3.767, 12.961, 3.754], [9.661, 1.47, 3.248], [13.432, 7.298, 4.341], [12.813, 12.496, 7.823], [4.579, 4.629, 2.576], [13.094, 13.652, 4.227], [7.016, 8.591, 12.13], [7.708, 10.141, 0.442], [10.345, 11.259, 5.019], [0.377, 7.73, 0.227], [1.704, 5.063, 9.702], [10.642, 8.098, 6.277], [8.561, 2.97, 12.589], [7.166, 4.326, 7.214], [12.154, 12.023, 11.055], [1.231, 13.136, 0.452], [3.237, 0.009, 10.899], [9.997, 10.958, 10.475]], "Se": [[1.029, 7.386, 9.659], [5.07, 0.328, 2.748], [0.078, 0.013, 11.564], [11.999, 2.24, 3.139], [13.817, 11.089, 9.523], [2.675, 3.181, 3.057], [10.952, 13.55, 5.431], [8.159, 13.0, 7.183], [3.053, 11.097, 10.247], [11.401, 13.725, 9.518], [0.14, 5.824, 13.095], [6.377, 7.107, 10.302], [0.459, 13.797, 7.542], [9.195, 12.349, 12.35], [10.119, 14.223, 1.547], [9.826, 10.741, 1.539], [1.172, 8.444, 4.182], [10.237, 1.714, 11.333], [10.81, 10.336, 7.186], [3.126, 2.113, 12.042], [5.443, 2.985, 6.155], [7.714, 3.27, 9.34], [10.77, 5.737, 3.323], [1.482, 11.027, 1.603], [13.228, 2.89, 8.941], [6.781, 12.325, 0.92], [8.932, 3.145, 6.126], [10.363, 5.437, 14.188], [2.068, 2.532, 7.44], [10.224, 8.773, 11.622], [14.112, 0.783, 5.771], [5.052, 0.704, 9.46], [6.566, 8.769, 2.052], [2.71, 10.041, 6.981], [7.348, 0.938, 13.058], [4.305, 7.51, 4.627], [13.261, 12.931, 0.4], [3.824, 5.467, 8.568], [0.458, 9.32, 12.815], [11.112, 5.329, 10.704], [5.265, 3.7, 0.409], [7.492, 6.134, 4.351], [14.237, 5.0, 4.078], [4.902, 9.531, 13.07], [1.362, 0.119, 2.441], [5.699, 11.98, 4.833], [14.002, 11.602, 5.125], [7.037, 6.71, 13.626], [14.3, 2.238, 14.189], [7.584, 9.312, 5.534], [6.299, 9.86, 8.535], [3.791, 11.302, 1.955], [3.39, 6.405, 1.469], [12.46, 7.953, 0.928], [12.352, 10.548, 3.808], [9.413, 7.189, 8.134], [4.231, 13.244, 12.821], [3.672, 6.065, 12.221], [8.441, 3.089, 1.917], [12.933, 7.355, 6.714]]}}, "structure_relaxed_by_dft": {"cubic_cell_side_angstrom": 14.212, "positions_angstrom": {"As": [[13.722, 7.527, 11.314], [5.723, 5.133, 11.695], [3.387, 4.133, 6.292], [11.276, 4.306, 8.4], [9.899, 3.331, 0.191], [4.54, 13.215, 7.561], [6.401, 12.116, 8.8], [12.049, 4.061, 4.561], [6.289, 7.289, 6.039], [8.345, 14.162, 11.097], [0.419, 4.07, 7.49], [2.355, 7.689, 6.112], [11.067, 7.494, 9.714], [12.072, 5.703, 1.272], [12.538, 0.418, 13.296], [6.264, 13.846, 5.822], [5.195, 11.23, 11.603], [3.954, 9.165, 8.864], [0.574, 2.383, 11.823], [8.36, 12.483, 2.444], [8.346, 8.033, 3.384], [3.185, 1.3, 1.403], [9.666, 2.332, 8.332], [2.91, 4.612, 13.935], [3.652, 12.701, 3.674], [9.556, 1.499, 3.193], [13.247, 7.262, 4.294], [12.772, 12.296, 7.642], [4.481, 4.509, 2.551], [12.991, 13.541, 4.186], [6.852, 8.343, 11.976], [7.592, 9.88, 0.363], [10.133, 11.374, 5.154], [0.533, 7.878, 0.215], [1.7, 4.958, 9.48], [10.536, 8.037, 6.212], [8.437, 3.09, 12.395], [7.121, 4.267, 7.065], [12.07, 11.802, 10.868], [1.105, 12.691, 0.285], [3.155, 0.002, 10.762], [9.822, 10.797, 10.445]], "Se": [[0.971, 7.272, 9.408], [5.011, 0.159, 2.559], [14.124, 0.086, 11.472], [11.899, 2.211, 2.936], [13.751, 10.864, 9.381], [2.643, 2.935, 3.08], [10.957, 13.596, 5.618], [8.036, 12.956, 7.212], [3.264, 11.095, 10.134], [11.218, 13.435, 9.288], [0.126, 5.877, 12.988], [6.227, 6.892, 10.118], [0.6, 13.674, 7.461], [9.249, 12.256, 12.348], [9.924, 14.073, 1.463], [9.597, 10.57, 1.642], [1.189, 8.38, 4.146], [10.086, 1.715, 11.183], [10.648, 10.236, 7.241], [3.037, 2.137, 11.855], [5.438, 2.905, 5.949], [7.615, 3.206, 9.196], [10.751, 5.7, 3.364], [1.278, 10.697, 1.656], [13.072, 2.736, 8.759], [6.553, 12.001, 0.868], [8.966, 3.169, 6.046], [10.098, 5.718, 14.117], [2.169, 2.386, 7.415], [10.018, 8.603, 11.603], [0.089, 0.8, 5.546], [4.934, 0.714, 9.266], [6.482, 8.429, 1.946], [2.661, 9.931, 6.972], [7.223, 1.068, 12.941], [4.288, 7.412, 4.672], [12.94, 12.647, 0.43], [3.831, 5.415, 8.354], [0.541, 9.372, 12.546], [11.114, 5.252, 10.632], [5.087, 3.572, 0.366], [7.386, 5.99, 4.301], [14.182, 5.027, 3.884], [4.79, 9.335, 13.05], [1.337, 14.16, 2.209], [5.634, 11.758, 4.744], [13.853, 11.428, 5.003], [6.813, 6.405, 13.427], [13.908, 2.281, 14.093], [7.594, 9.219, 5.375], [6.298, 9.704, 8.378], [3.602, 10.902, 1.99], [3.188, 6.254, 1.497], [12.434, 8.093, 1.039], [12.013, 10.511, 3.818], [9.305, 7.087, 8.046], [4.296, 13.203, 12.676], [3.484, 5.967, 12.043], [8.273, 3.151, 1.941], [12.803, 7.251, 6.688]]}}, "run_times": ["melt and quench on a learned NEP in LAMMPS, and an anneal on PET-MAD-S 1.6, 6 runs (98 to 102 atoms): 763 to 797 s each on 4 vCPUs (Intel Xeon).", "r²SCAN+rVV10 relaxation in VASP, 6 runs (98 to 102 atoms): 481 to 1,914 s each on 16 vCPUs (AMD EPYC, Intel Xeon).", "r²SCAN response to a field in VASP, 4 runs (98 to 102 atoms): 1,562 to 3,164 s each on 16 vCPUs (AMD EPYC, Intel Xeon).", "r²SCAN+rVV10 force constants in VASP, 4 runs (98 to 102 atoms): 420 to 850 s each on 16 vCPUs (AMD EPYC, Intel Xeon).", "r²SCAN+rVV10 elastic constants in VASP, with no result: 609 s on 16 vCPUs (Intel Xeon).", "HSE06 levels in VASP, 4 runs (98 to 102 atoms): 153 to 207 s each on 16 vCPUs (AMD EPYC, Intel Xeon).", "r²SCAN optical spectrum in VASP, 4 runs (98 to 102 atoms): 365 to 640 s each on 16 vCPUs (AMD EPYC, Intel Xeon).", "r²SCAN+rVV10 elastic constants in VASP, 5 runs (98 to 102 atoms): 801 to 1,197 s each on 16 vCPUs (AMD EPYC, Intel Xeon)."]}